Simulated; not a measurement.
{"material": "amorphous SiO₂/largely crystalline HfO₂ with an oxide layer of Mg, at 10.9×10¹⁴ cations/cm²", "family": "thinner and thicker dipole layers between amorphous silica and largely crystalline hafnia", "design": {"dopant": "Mg", "codopant": null, "share": 50, "cations": 12}, "added_cations_1e14_per_cm2": {"Mg": 10.88}, "method": "Learned potentials made this structure. NEP89 quenched the two films, and PET-MAD relaxed them, and then, with every mass set to 25 u, melted the middle of the stack at 5000 K, held it at 3200 K for 4.5 ps, cooled it to 1400 K in 9 ps and then to 100 K, and relaxed it. r²SCAN at 500 eV (PAW, Γ point, dipole correction) then relaxed it for up to 12 steps, towards 0.12 eV/Å. Atoms tagged 0 stayed where the potentials put them, and those tagged 2 moved as one body. The undoped stacks' and crystalline oxides' values were calculated beforehand in the DFT code, with the same PAW files. A threshold shift is the vacuum step of a blank, which is the same stack with a layer of HfO₂, less this stack's. The blank's layer has as many cations as this one. What HSE06 adds to the blank is taken from a blank with eight. No cell was tested for whether bonds still join the silica to the hafnia.", "check_against_measurements": "At this dose the method failed its check. With La, Al and Y, mean shifts from the blank were 0.37 V off, where predicting no shift gives 0.29, though the three came out in the measured order. From the stack with no layer, which wasn't the check's zero, they were 0.20 V off. The measured values were interpolated or scaled from other doses, and the other elements and quantities are unchecked at this one. Measured with Mg alone, in other stacks: −0.2 V (Ritzenthaler et al., ICICDT 2015) and −0.5 V (Sato et al., VLSI Symposium 2008), both at unknown doses.", "limits": "There is no silicon channel, gate metal or fixed charge, and the layer was put at the interface by hand. The potentials have no explicit long-range electrostatics. PET-MAD's energies favour large dipoles more than r²SCAN's do, so it probably exaggerates differences between layers. The slab's free faces can set its gap. The melt's height is fixed by an assumed volume for each oxide, which the added thickness mostly repeats.", "note": "This is one small glass. Its step scatters from glass to glass by 0.6 to 1.2 V, depending on the layer, so only the mean of many is a prediction. A state's shares are as the DFT code divides it among the atoms, and another division would give other shares.", "zero_of_the_shifts": "The blank only adds HfO₂ to HfO₂, which should shift nothing, yet its vacuum step lies 0.41 ± 0.05 V from that of the stack with no layer, for an unknown cause. So the zero of these shifts is unsure by about that much, and those from the blank were mostly more negative than the measured ones.", "threshold_shift_of_all_cells_V": {"mean": -0.498, "standard_error": 0.091, "cells": 128, "mean_from_the_stack_with_no_layer": -0.088}, "r2SCAN": {"vacuum_step_hafnia_less_silica_eV": -0.955, "slab_gap_eV": 3.463, "highest_filled_state_shares": {"O": 0.93, "Si": 0.0, "Hf": 0.01, "Mg": 0.06}, "lowest_empty_state_shares": {"O": 0.39, "Si": 0.0, "Hf": 0.61, "Mg": 0.0}, "threshold_shift_V": -1.027, "largest_force_left_eV_per_angstrom": 0.341, "dopants": {"Mg": {"effective_coordination_number": 4.14, "oxygen_bond_angstrom": 2.014, "share_of_its_oxygens_on_Si": 0.34, "share_of_its_oxygens_on_Hf": 0.66}}, "Si_O_Si_bridges": 42, "oxygens_on_one_Si": 12, "O_O_bonds": 0}, "structure_from_the_learned_potentials": {"cell_angstrom": [10.5, 10.5, 29.0], "elements": "O O O O Si O Si O O O O O Si O O Si Si Si O Si Si O O O Si O Si O O Si O O O Si O O O O O Si Si O O Si O O O O O Si Si O O O O O O Si Si O Si O O O Si Si O O Si O O Si O O Hf Hf O O O O O O O O O Hf Hf O Hf O Hf Hf Hf Hf O O Hf O Hf O O O O O O O O Hf Hf O Hf Hf Hf O O O Hf O O O O O O Hf O Hf O O O O O O Hf Hf O O O Hf O O O O Hf Hf O Mg O Mg O Mg Mg O O Mg Mg O Mg O O Mg O Mg O Mg O Mg O Mg", "tags": "101100001101111010111001000011101101111100010001011101000000111001010010112112121122211212111222212212111212222211222221211211111212212111122212111111111111111111111111", "positions_angstrom": [[3.927, 7.656, 10.79], [8.443, 6.073, 8.022], [3.922, 3.765, 12.671], [5.236, 9.649, 12.071], [9.724, 2.888, 8.503], [2.887, 0.908, 8.207], [4.263, 3.494, 7.175], [10.034, 6.24, 6.012], [0.894, 9.431, 10.164], [0.293, 0.491, 12.29], [4.219, 4.968, 6.508], [10.11, 6.726, 10.403], [3.474, 1.837, 9.474], [5.428, 5.564, 10.078], [9.87, 6.026, 13.137], [7.697, 0.242, 6.033], [2.641, 7.999, 14.785], [8.454, 5.959, 6.388], [7.095, 0.99, 11.447], [4.057, 3.7, 14.359], [2.707, 3.883, 11.583], [3.634, 6.554, 8.37], [2.22, 6.694, 6.206], [1.382, 8.989, 15.051], [1.938, 1.7, 7.121], [7.77, 4.581, 5.798], [6.352, 8.117, 6.292], [4.83, 7.526, 6.148], [7.984, 5.553, 10.494], [5.827, 0.168, 10.908], [6.834, 3.396, 10.846], [3.028, 2.708, 6.419], [8.908, 8.87, 9.236], [9.18, 5.735, 9.46], [8.655, 2.882, 7.316], [9.132, 2.098, 9.857], [6.646, 7.524, 14.437], [1.261, 3.935, 12.267], [2.477, 2.45, 10.66], [8.002, 2.313, 11.146], [7.491, 9.409, 8.676], [9.236, 10.458, 5.589], [0.541, 7.594, 8.107], [1.008, 9.659, 11.771], [6.641, 9.567, 5.56], [3.904, 3.24, 8.768], [10.012, 4.357, 9.138], [6.459, 9.676, 9.847], [6.643, 8.289, 7.875], [3.972, 6.246, 9.939], [6.594, 5.005, 11.066], [2.631, 9.772, 11.961], [7.672, 0.173, 7.667], [0.484, 8.258, 12.379], [0.144, 10.117, 7.874], [0.609, 8.67, 5.705], [5.844, 3.1, 7.004], [0.024, 8.908, 8.955], [0.727, 7.261, 6.506], [7.322, 1.73, 5.48], [9.79, 7.196, 11.999], [5.074, 2.574, 14.942], [2.938, 5.189, 10.63], [1.306, 0.767, 5.949], [0.179, 10.134, 6.244], [3.851, 8.733, 12.003], [0.671, 2.4, 7.922], [8.349, 7.833, 12.229], [3.73, 6.478, 6.773], [7.495, 7.1, 5.746], [4.647, 1.041, 10.236], [7.357, 3.101, 6.387], [7.606, 2.188, 16.343], [2.35, 1.356, 16.534], [7.44, 6.92, 23.091], [1.047, 3.432, 19.412], [7.754, 5.249, 15.771], [8.588, 1.67, 23.519], [5.027, 3.262, 17.753], [8.914, 3.421, 21.706], [7.508, 1.664, 19.361], [7.657, 8.756, 19.66], [3.338, 5.166, 23.517], [0.94, 3.417, 21.513], [0.901, 8.669, 23.472], [0.989, 0.062, 19.42], [1.145, 3.067, 16.14], [8.59, 8.668, 23.519], [6.284, 3.271, 19.411], [6.189, 3.422, 21.507], [4.024, 8.598, 17.835], [3.609, 1.583, 18.039], [1.16, 6.686, 19.404], [7.441, 3.42, 23.093], [3.344, 8.673, 23.516], [6.148, 8.671, 23.46], [4.78, 8.672, 21.986], [10.19, 5.139, 19.722], [10.032, 8.67, 21.997], [3.343, 1.67, 23.515], [7.51, 4.159, 18.116], [3.66, 3.42, 21.698], [1.908, 6.576, 14.735], [7.728, 10.153, 17.611], [2.26, 1.728, 19.531], [3.664, 6.92, 21.706], [2.391, 3.612, 17.777], [4.78, 1.672, 21.986], [7.443, 10.419, 23.093], [0.899, 1.671, 23.474], [10.031, 1.671, 21.998], [2.193, 3.418, 23.096], [6.45, 10.438, 19.282], [2.237, 5.041, 19.87], [8.913, 6.923, 21.701], [6.143, 5.171, 23.463], [2.193, 6.92, 23.097], [6.19, 6.918, 21.505], [0.942, 6.923, 21.512], [5.306, 5.221, 19.767], [3.663, 10.423, 21.699], [2.624, 9.948, 18.445], [10.352, 10.401, 17.73], [2.198, 10.42, 23.098], [0.066, 8.627, 19.75], [6.477, 7.065, 19.398], [0.035, 4.838, 15.742], [10.255, 1.671, 19.884], [4.982, 1.637, 19.846], [0.896, 5.174, 23.465], [2.901, 7.033, 18.413], [8.586, 5.173, 23.516], [4.777, 5.17, 21.988], [6.403, 3.686, 16.196], [6.147, 1.673, 23.46], [5.66, 7.323, 17.595], [8.118, 6.716, 18.247], [9.247, 5.116, 17.394], [5.062, 8.666, 19.782], [8.916, 10.42, 21.707], [0.942, 10.419, 21.517], [6.191, 10.419, 21.506], [9.091, 8.655, 18.057], [10.027, 5.173, 21.992], [4.83, 5.001, 15.001], [3.657, 5.085, 18.508], [6.395, 5.475, 12.58], [7.321, 8.979, 13.36], [2.473, 3.72, 14.766], [7.94, 6.134, 13.715], [9.361, 1.124, 13.77], [3.76, 8.324, 15.887], [7.866, 0.035, 14.226], [0.339, 2.332, 11.585], [5.168, 6.491, 13.846], [0.14, 6.78, 17.662], [0.954, 5.074, 13.9], [8.98, 8.052, 16.147], [5.08, 0.06, 17.694], [7.084, 0.393, 15.902], [9.008, 2.551, 12.363], [0.232, 7.245, 15.666], [3.696, 7.898, 13.399], [8.917, 1.62, 17.943], [10.217, 3.25, 17.764], [7.151, 7.158, 16.261], [0.067, 1.658, 15.214], [0.957, 0.087, 16.023]]}, "structure_after_r2SCAN": {"cell_angstrom": [10.5, 10.5, 29.0], "elements": "O O O O Si O Si O O O O O Si O O Si Si Si O Si Si O O O Si O Si O O Si O O O Si O O O O O Si Si O O Si O O O O O Si Si O O O O O O Si Si O Si O O O Si Si O O Si O O Si O O Hf Hf O O O O O O O O O Hf Hf O Hf O Hf Hf Hf Hf O O Hf O Hf O O O O O O O O Hf Hf O Hf Hf Hf O O O Hf O O O O O O Hf O Hf O O O O O O Hf Hf O O O Hf O O O O Hf Hf O Mg O Mg O Mg Mg O O Mg Mg O Mg O O Mg O Mg O Mg O Mg O Mg", "tags": "101100001101111010111001000011101101111100010001011101000000111001010010112112121122211212111222212212111212222211222221211211111212212111122212111111111111111111111111", "positions_angstrom": [[3.88, 7.653, 10.696], [8.443, 6.073, 8.022], [3.832, 3.729, 12.517], [5.18, 9.565, 12.031], [9.724, 2.888, 8.503], [2.887, 0.908, 8.207], [4.263, 3.494, 7.175], [10.034, 6.24, 6.012], [0.93, 9.397, 10.139], [0.227, 0.455, 12.244], [4.219, 4.968, 6.508], [10.069, 6.672, 10.423], [3.472, 1.822, 9.458], [5.363, 5.523, 10.042], [9.881, 6.087, 13.219], [7.697, 0.242, 6.033], [2.579, 7.796, 14.623], [8.454, 5.959, 6.388], [7.042, 0.949, 11.43], [3.962, 3.491, 14.177], [2.593, 3.839, 11.45], [3.634, 6.554, 8.37], [2.22, 6.694, 6.206], [1.279, 8.737, 14.806], [1.938, 1.7, 7.121], [7.77, 4.581, 5.798], [6.352, 8.117, 6.292], [4.83, 7.526, 6.148], [7.941, 5.455, 10.462], [5.779, 0.112, 10.906], [6.744, 3.291, 10.615], [3.028, 2.708, 6.419], [8.908, 8.871, 9.24], [9.152, 5.706, 9.462], [8.655, 2.882, 7.316], [9.123, 2.095, 9.87], [6.482, 7.287, 14.25], [1.14, 3.888, 12.127], [2.431, 2.41, 10.584], [7.914, 2.27, 11.079], [7.491, 9.409, 8.676], [9.236, 10.458, 5.589], [0.541, 7.594, 8.107], [0.969, 9.656, 11.752], [6.641, 9.567, 5.56], [3.904, 3.24, 8.768], [10.012, 4.357, 9.138], [6.446, 9.658, 9.837], [6.643, 8.289, 7.875], [3.915, 6.22, 9.916], [6.53, 4.879, 10.953], [2.594, 9.732, 11.985], [7.672, 0.173, 7.667], [0.425, 8.247, 12.324], [0.144, 10.117, 7.874], [0.609, 8.67, 5.705], [5.844, 3.1, 7.004], [0.024, 8.908, 8.955], [0.727, 7.261, 6.506], [7.322, 1.73, 5.48], [9.748, 7.186, 11.991], [4.958, 2.333, 14.704], [2.838, 5.184, 10.561], [1.306, 0.767, 5.949], [0.179, 10.134, 6.244], [3.788, 8.67, 11.945], [0.671, 2.4, 7.922], [8.27, 7.734, 12.16], [3.73, 6.478, 6.773], [7.495, 7.1, 5.746], [4.618, 1.003, 10.231], [7.357, 3.101, 6.387], [7.575, 2.0, 15.816], [2.258, 1.084, 16.236], [7.42, 6.677, 22.783], [1.007, 3.187, 19.129], [7.693, 5.055, 15.482], [8.568, 1.427, 23.21], [4.988, 3.008, 17.446], [8.894, 3.178, 21.398], [7.492, 1.493, 18.975], [7.625, 8.55, 19.314], [3.318, 4.924, 23.208], [0.92, 3.174, 21.205], [0.881, 8.426, 23.163], [0.97, -0.165, 19.129], [1.057, 2.811, 15.928], [8.569, 8.425, 23.211], [6.227, 3.043, 19.1], [6.169, 3.179, 21.198], [3.98, 8.378, 17.614], [3.538, 1.361, 17.73], [1.06, 6.474, 19.074], [7.42, 3.177, 22.784], [3.324, 8.431, 23.207], [6.128, 8.428, 23.152], [4.76, 8.429, 21.677], [10.119, 4.917, 19.383], [10.012, 8.428, 21.688], [3.323, 1.428, 23.207], [7.425, 3.932, 17.764], [3.64, 3.177, 21.39], [1.93, 6.338, 14.631], [7.737, 10.029, 17.312], [2.233, 1.519, 19.254], [3.644, 6.678, 21.398], [2.364, 3.34, 17.489], [4.759, 1.429, 21.677], [7.423, 10.176, 22.784], [0.879, 1.429, 23.165], [10.011, 1.428, 21.69], [2.173, 3.176, 22.788], [6.458, 10.255, 18.979], [2.16, 4.83, 19.532], [8.892, 6.68, 21.392], [6.123, 4.928, 23.155], [2.173, 6.677, 22.788], [6.17, 6.676, 21.196], [0.922, 6.68, 21.204], [5.257, 4.99, 19.459], [3.643, 10.18, 21.391], [2.697, 9.802, 18.245], [10.374, 10.104, 17.424], [2.178, 10.177, 22.789], [0.032, 8.385, 19.454], [6.441, 6.848, 19.108], [-0.047, 4.55, 15.506], [10.254, 1.412, 19.605], [4.967, 1.384, 19.528], [0.876, 4.932, 23.156], [2.822, 6.855, 18.14], [8.566, 4.93, 23.207], [4.757, 4.927, 21.679], [6.346, 3.518, 15.905], [6.127, 1.43, 23.151], [5.573, 7.061, 17.331], [8.062, 6.486, 17.958], [9.21, 4.891, 17.146], [5.05, 8.458, 19.484], [8.896, 10.177, 21.398], [0.922, 10.176, 21.208], [6.171, 10.176, 21.198], [9.051, 8.46, 17.723], [10.007, 4.93, 21.683], [4.75, 4.762, 14.877], [3.596, 4.883, 18.195], [6.347, 5.216, 12.497], [7.145, 8.795, 13.289], [2.378, 3.482, 14.548], [7.861, 5.97, 13.58], [8.65, 1.347, 14.077], [3.69, 8.253, 15.676], [7.382, -0.094, 14.143], [0.148, 2.255, 11.694], [5.046, 6.229, 13.662], [0.058, 6.593, 17.316], [0.941, 4.902, 13.796], [8.849, 7.868, 15.832], [5.133, -0.101, 17.303], [6.571, 0.22, 15.822], [8.792, 2.577, 12.392], [0.059, 7.086, 15.203], [3.61, 7.7, 13.243], [8.829, 1.339, 17.415], [10.149, 3.0, 17.524], [7.064, 6.94, 16.026], [-0.184, 1.461, 15.138], [0.834, -0.133, 15.67]]}, "run_times": ["melt and quench of 2 cells with the learned potential PET-MAD, 64 runs (168 atoms): 2,048 to 5,435 s each on 4 vCPUs (AMD EPYC, Intel Xeon).", "r²SCAN relaxation, 128 runs (168 atoms): 111 to 1,016 s each on 16 vCPUs (AMD EPYC, Intel Xeon).", "HSE06 single point, 4 runs (168 atoms): 385 to 671 s each on 16 vCPUs (AMD EPYC, Intel Xeon)."]}